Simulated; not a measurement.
{"formula": "Ni5RhCu2", "space_group": "Immm", "property": "magnetocrystalline anisotropy and orbital moments", "method": {"name": "r²SCAN with spin–orbit coupling, in the projected form, by second variation, summed by tetrahedra, without the spins' canting", "program": "dft", "known_error": "On 20 ferromagnetic metals in our tests, given their measured structures and orders, it had the measured easy direction for 16 and the anisotropy constant within a factor of two for 10, but another order can reverse its sign. r²SCAN has no unique form for spins that can tilt. On 60 random magnets with small cells, in the DFT code but with smearing, older PAW data and coarser k-meshes, the spin–orbit part in its multicollinear form, which we trust less, differed from the projected form's by a median of 21%, and had the other sign for 6."}, "notes": ["The anisotropy is for 0 K, and includes the dipolar energy. We haven't tested the orbital moments against measurements.", "An element's sites are numbered as they come in the structure.", "The remaining notes are on the crystal's structure and ground state.", "r²SCAN can give a metal moments that are too large, or that the real one lacks, and can choose the wrong order."], "caution": "Some of these results are doubtful; see the notes after them.", "structure": {"cell": {"a": 5.015, "b": 5.044, "c": 7.109}, "sites": [["Ni", "2a", 0, 0, 0], ["Ni", "8k", 0.25, 0.25, 0.25], ["Rh", "2b", 0, 0.5, 0.5], ["Cu", "2c", 0.5, 0.5, 0], ["Cu", "2d", 0.5, 0, 0.5]], "relaxed_in": "r²SCAN", "starting_structure": "a calculated one from the Alexandria database"}, "values": {"anisotropy_constant_MJ_per_m3": 0.092, "anisotropy_energy_meV_per_magnetic_atom": 0.0086, "easy_axis": "c", "hard_axis": "b", "direction_is_clear_of_the_k_point_error": false, "spin_magnetisation_T": 0.53, "orbital_moments_μB": {"spins along c": {"Ni1": 0.049, "Ni2": 0.055, "Rh": 0.06, "Cu1": 0.001}, "spins along a": {"Ni1": 0.05, "Ni2": 0.056, "Rh": 0.048, "Cu1": 0.002}}}, "ground_state": {"method": "r²SCAN", "program": "dft", "energy_above_hull_meV_per_atom": 49, "magnetic_order": "ferromagnetic"}, "notes_on_the_results": {"notes": ["Spin–orbit coupling is added to the collinear state by second variation. In r²SCAN the spin moments within atomic spheres are Ni1 0.78, Ni2 0.72, Rh 0.69, Cu1 0.04 μB. The magnetic atoms are taken to be those of Ni1, Ni2 and Rh.", "The easiest direction comes out as c. Spins along a cost 0.0086 meV per magnetic atom more, and along b, the hardest, 0.0210. The barrier between the first two is K = 0.092 MJ/m³, to within about 0.077 from the k-points and how they are summed. K is too near its error, so which direction is easier isn't settled.", "In meV per magnetic atom, the energy along a less that along c is made of −0.0046 from spin–orbit coupling in second variation with smearing, +0.0144 from removing the smearing and −0.0013 from the dipolar fields between the atoms (without a sample's shape). Half the change in each element's spin–orbit energy is Ni −0.0532, Rh +0.0343, Cu +0.0131. That splits what two elements cause together equally between them, and would add up to the first part if second order were exact. The shares leave out what removing the smearing adds, so they are at best a rough guide to which element causes the anisotropy.", "Orbital moments are means over a site's atoms, projected on orthogonalised (Löwdin) atomic orbitals, in second variation, and positive where parallel to the atom's spin.", "The anisotropy field 2|K|/M would be 0.44 T and the hardness 0.64, but no field, magnetic hardness or energy product is given as a value, since K's sign isn't settled.", "The elements' parts nearly cancel, so second variation may be far off a self-consistent result.", "The dipolar part is summed over the spin density of the run without spin–orbit coupling. It leaves out each atom's field on itself, taking an atom to be all the points that lie nearest to it. With touching spheres as the atoms, it would be −0.0012 meV per magnetic atom, in place of −0.0013.", "In its projected form, r²SCAN sees the spin density only along the direction that is being tested, so a tilt of the spins away from that direction has no exchange field. Symmetry lets the spins cant when they lie along some of these directions. The projected form leaves out the energy of that canting, which can exceed the whole anisotropy, and reverse its sign.", "The finest k-mesh has 11,664 points. The directions' energies are summed on it by tetrahedra, which have no smearing but converge more slowly with the k-mesh. The density, the spin and orbital moments and the elements' shares have a Gaussian smearing of 0.1 eV. The PAW data and the cutoff, of 528 eV, are the defaults of the DFT code."]}, "run_times": {"this_property": ["r²SCAN single point (8 atoms, 432 k-points, spin-polarised): 30 s on 4 vCPUs (Intel Xeon).", "NumPy and SciPy, dipolar sum over the spin density: 4 s on 4 vCPUs (Intel Xeon).", "r²SCAN single point with force-theorem magnetic anisotropy, continued from the converged state, 2 runs (8 atoms, 432 k-points, spin-polarised): 4.6 min (3,456-point k-mesh for the non-self-consistent bands) and 11 min (11,664-point k-mesh for the non-self-consistent bands) on 4 vCPUs (Intel Xeon).", "Together these used 65 vCPU-minutes."]}}